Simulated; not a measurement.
{"property": "adsorption energy", "adsorbate": "GaMe3", "adsorbate_name": "trimethylgallium", "adsorbate_formula": "C3H9Ga", "surface": "α-cristobalite SiO₂(101) with 4.9 single silanols per nm²", "series": ["Adsorption of compounds of Ga on α-cristobalite SiO₂(101) with 4.9 single silanols per nm², changing the ligands", "Adsorption of the compounds MMe3 on α-cristobalite SiO₂(101) with 4.9 single silanols per nm², changing the central atom M", "Adsorption of GaMe3 on hydroxylated crystalline oxides, changing the oxide", "Adsorption of GaMe3 on hydroxylated SiO₂, changing its form and face", "Adsorption of GaMe3 on the metals, nitrides and oxides that meet in selective deposition, changing the surface", "Adsorption of GaMe3 on α-cristobalite SiO₂(101), changing how the surface is ended"], "definition": "The energy of the slab with one adsorbate, less those of the relaxed clean slab and the free adsorbate, so that a negative one means binding. It has no zero-point, thermal or spin–orbit term.", "method": "Plane-wave PAW DFT, with a dipole correction and Gaussian smearing of 0.01 eV, extrapolated to none. r²SCAN+rVV10 relaxed the slabs at a cutoff of 570 eV with the Γ point. rev-vdW-DF2, RPBE-D3, HSE06-D3 and ωB97M-V are self-consistent single points on those structures, at 510 eV (570 for ωB97M-V). D3 is the dftd3 library's, with zero damping for RPBE and Becke–Johnson damping for HSE06. The free adsorbate is in a box, at Γ, relaxed from a conformer that the learned potential OrbMol chose. The DFT code's cutoffs are the middle of a smooth edge, and its single points have its search for lower electronic states. The slab's runs have no spin, and that with the adsorbate was tested for a magnetic state.", "slab": "The slab was cut from the bulk crystal, with two sheets of tetrahedra. Its lowest layers are held at the bulk's places, and their cut bonds are capped with H. Its top was annealed with the learned potential PET-MAD-S 1.6, and r²SCAN+rVV10 then chose among several forms. Its cell has 64 O, 32 Si and 16 H, and one adsorbate on one side, which is 0.61 per nm².", "search": "The learned potential PET-MAD with D3 and another learned potential proposed poses from 240 starts and 48 further moves. DFT took a few steps in 10 trials, and went on to relax 4. The search was for the whole molecule, and didn't look for its reactions, whose products may lie much lower. Starts were put in contact, so a barrier may lie between the gas and a structure here.", "known_errors": "Against 14 measured energies of small molecules on hydroxylated silica, r²SCAN+rVV10 failed our check. It missed them by 0.51 eV on average (95% of their mean), mostly binding too strongly, and changes between like cases by 0.30 eV (326%). The other methods' errors in the energies were 83% in rev-vdW-DF2, 78% in RPBE-D3, 101% in HSE06-D3 and 93% in ωB97M-V. All but one of those cases set a powder against the best site of a small patch of glass, which has deep hollows and strained Si. They leave out additions across a Si–O bond, by a rule made after the first results. On quartz, the one crystal, r²SCAN+rVV10's error was 5%. None of those adsorbates had Ga. In 76 adsorptions of molecules on silicon and, less often, its oxide and nitride, mostly weak ones, the mean differences from our values corrected to CCSD(T) were 8% (0.05 eV) for r²SCAN+rVV10, 10% for rev-vdW-DF2, 12% for ωB97M-V, 15% for RPBE-D3 and 17% for HSE06-D3. In 70 random cases, two searches that were at least as thorough as this one differed by over 0.05 eV in five (by up to 1.2 eV, or about 50%), and in a sixth only one of them found a minimum with the molecule whole. So a lower structure is missed in a few per cent or more. In 25 cases, 1.3 to 2 times the area moved the energy by 0.02 eV on average (1%), and 0.19 at most. In 27 cases on nine crystalline faces, a slab half as thick again moved it by 0.01 eV on average (1%) and 0.08 at most, but on rutile TiO₂(110) the thickness moved it by up to 0.3 eV (12%).", "adsorption_energy_eV": {"r²SCAN+rVV10": -0.81, "rev-vdW-DF2": -0.64, "RPBE-D3": -0.56, "HSE06-D3": -0.83, "ωB97M-V": -0.79}, "agreement": "The 5 functionals agree on the sign. They span 0.27 eV, or 33% of r²SCAN+rVV10's value.", "log10_of_the_desorption_rate_per_s": {"about": "Only an estimate, which takes the binding energy for the barrier. Its prefactor of 1e16 per second is assumed, and could be off by two or three powers of ten. Each 0.1 eV of error in the energy is about another, and r²SCAN+rVV10 mostly binds too strongly, so the true rate is probably higher, and may lie outside the range. A reaction may come first.", "150 °C": {"r²SCAN+rVV10": 6, "range_over_the_functionals": [6, 9]}, "300 °C": {"r²SCAN+rVV10": 9, "range_over_the_functionals": [9, 11]}}, "in_r²SCAN+rVV10": {"geometry": {"about": "A bond here is a distance within 0.4 Å of the sum of two covalent radii, or 0.3 Å with H.", "binding": "Its Ga is bonded to 1 O of the surface.", "bonds_to_the_surface": {"adsorbate Ga (which had bonds to 3 C) to surface O (which had bonds to 1 H and 1 Si)": {"ang": [2.26], "bond_index_ICOBI": [0.25]}}, "height_of_its_lowest_C_over_the_outermost_O_ang": 1.2, "its_most_changed_bonds_free_and_adsorbed_ang": {"Ga–C": [[1.96, 1.983], [1.96, 1.971], [1.96, 1.97]]}, "angles_free_and_adsorbed_deg": {"at its bonded Ga": [[119.9, 120.0, 120.1], [117.9, 118.2, 120.5]]}, "largest_move_in_the_slab_but_for_H_ang": {"O": 0.26}, "shortest_distance_to_its_periodic_images_ang": 7.91}, "parts_of_the_energy_eV": {"straining_the_slab": 0.13, "straining_the_adsorbate": 0.09, "joining_the_two_in_those_shapes": -1.03}, "rVV10's_term_within_the_whole_eV": -0.28, "bader_charges_e": {"net_on_the_adsorbate's_atoms": 0.0, "at_its_closest_bonds_before_and_after": {"adsorbate Ga (which had bonds to 3 C)": [1.31, 1.38], "surface O (which had bonds to 1 H and 1 Si)": [-1.46, -1.46]}}, "dipole_of_the_free_adsorbate_debye": 0.0, "shift_of_the_vacuum_level_on_adsorption_eV": 0.01, "structure": {"about": "In Å, from the slab's nearest atom, with z along the outward normal.", "cell_ang": [[12.857, 0.0, 0.0], [-2.052, 12.692, 0.0], [0.0, 0.0, 29.0]], "adsorbate": ["Ga 2.33 -3.23 1.26", "C 1.05 -1.72 1.09", "H 1.58 -0.90 0.59", "H 0.72 -1.38 2.07", "H 0.17 -2.03 0.51", "C 1.69 -5.05 0.86", "H 1.04 -5.38 1.68", "H 2.51 -5.77 0.77", "H 1.10 -5.08 -0.06", "C 3.93 -2.96 2.38", "H 4.70 -3.70 2.17", "H 4.37 -1.96 2.24", "H 3.68 -3.04 3.44"], "nearest_atoms_of_the_slab": ["H 0.00 0.00 0.00", "O 3.51 -2.81 -0.62", "O 3.17 0.90 -0.28", "H 4.44 -2.67 -0.34", "O -0.35 0.55 -0.72", "O 1.74 -3.70 -2.38", "O -0.79 -3.84 -1.69", "O 2.98 -7.05 -1.69", "O 0.39 -1.51 -2.27", "H 3.95 0.68 0.24", "O 0.38 -7.16 -2.13", "H -1.83 -6.21 0.01", "Si 0.27 -3.07 -2.64", "Si -0.48 -0.15 -2.17", "H 7.10 -3.23 -0.15", "O 1.34 -8.77 -0.37", "Si 1.69 -8.04 -1.78", "O 6.67 -2.39 -0.38", "Si 3.29 -3.35 -2.15", "O -2.41 -5.52 -0.33", "Si -2.06 -4.85 -1.77", "O 4.13 -4.71 -2.34", "Si 4.02 -6.29 -2.66", "Si 3.39 1.55 -1.75"]}}, "orbital_levels_from_the_vacuum_eV": {"about": "A thin slab's edges differ from a thick crystal's, and may be those of either face. An empty level within 1.2 eV of the vacuum is left out.", "r²SCAN+rVV10": {"clean_slab_over_the_whole_zone": {"highest_filled": -8.31, "lowest_empty": -1.59}, "free_adsorbate": {"highest_filled": -6.41}, "with_the_adsorbate_on_the_mesh": {"highest_filled": -6.18, "lowest_empty": -1.57, "shares_of_those_on_the_adsorbate": [0.96, 0.07]}}, "HSE06": {"clean_slab_over_the_whole_zone": {"highest_filled": -9.17, "lowest_empty": -1.4}, "free_adsorbate": {"highest_filled": -7.02}, "with_the_adsorbate_on_the_mesh": {"highest_filled": -6.75, "lowest_empty": -1.4, "shares_of_those_on_the_adsorbate": [0.97, 0.12]}}}, "runs_below": "They are those on the slab with its adsorbate, and any that ran out of memory. The references' had like inputs, and are left out with their warnings. The first steps were stopped after six on purpose, which the DFT code can call a failure.", "run_times": ["relaxations with a learned potential, and not DFT (125 atoms): 65 s on one shared H100.", "search for poses with the learned potential PET-MAD-S 1.6.0 and D3 (125 atoms): 1,616 s on 16 vCPUs (AMD EPYC).", "r²SCAN+rVV10 first steps from several poses in the DFT code, 3 runs (125 atoms): 255 to 492 s each on 8 vCPUs (AMD EPYC).", "r²SCAN+rVV10 relaxation, 4 runs (125 atoms): 169 to 243 s each on 8 vCPUs (AMD EPYC).", "r²SCAN+rVV10 single point (125 atoms): 298 s on 8 vCPUs (AMD EPYC).", "rev-vdW-DF2 and RPBE single points (125 atoms): 59 s on 8 vCPUs (Intel Xeon).", "HSE06 single point (125 atoms): 16 s on one H200.", "ωB97M-V single point (125 atoms): 18 s on one H200."]}